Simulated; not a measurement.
{"material": "CaAu₅ on SiGe(110)", "family": "metallic compounds on silicon and germanium", "design": {"semiconductor": "SiGe", "face": "(110)", "contact": "CaAu5"}, "name": "CaAu₅ on SiGe(110)", "semiconductor": "SiGe", "semiconductor_face": "(110)", "contact": "CaAu5", "contact_structure": "relaxed from COD 1510549", "contact_space_group": "F-43m", "spin": "none, so any magnetic order is left out", "terminating_element": null, "segregated_element": null, "method": "Periodic cells of alternating semiconductor and contact, each with two interfaces and its own orientation of the contact, which takes the strain. The learned potential PET-MAD chose each cell's endings and arrangement. Our DFT code then relaxed all but the semiconductor's middle in r²SCAN (PAW, 480 eV). A barrier joins r²SCAN's Fermi level to the bulk's HSE06 band edges through the electrostatic potential in that middle, with spin–orbit coupling in the valence edge. It and the interface energy are means of the cell's two interfaces. The interface energy is against the bulk semiconductor and the strained contact, whose strain energy is the learned potential's, at the chemical potentials given, which are in the middle of any range that is left free, and against the pure element for any added atoms. That with no reservoir has each cell at the potentials that favour it least, of those that the two crystals allow. A relaxation has settled once its forces are under 0.12 eV/Å and the next step promises under 0.03 eV, or once they are under 0.35 eV/Å and two steps have gained under 0.03 eV.", "check_against_measurements": {"summary": "This method failed its comparison with measurements on such contacts. Against published barriers of 12 compound contacts on Si and Ge, half of them sputtered nitrides and most with one reading, it was 0.30 eV off (root mean square). The difference between two contacts was 0.36 eV off, which is worse than the 0.26 eV of predicting none, and had the right sign in only 7 of 18 pairs that differ by 0.2 eV or more. Three of the nitrides, including the worst miss, had an amorphous layer at the interface, which the calculation lacks, but it fails without them too. SiGe and interface energies are unchecked. So these values are this method's, and aren't known to be a real contact's.", "properties": {}}, "notes": ["every interface is clean and at 0 K; the search lets the outer 3 to 4 Å of each crystal mix, which for a reactive metal can take up most or all of the contact, as that may be only 11 Å thick", "the search is short and can miss the lowest arrangement, and the barriers have no image lowering or band bending", "the k-mesh is shifted to leave out the zone's centre, so states at a band's very edge aren't sampled; a negative barrier means that the Fermi level lies in the band, and its size is rough", "VASP supplied the band edges' small steps from the k-mesh to the true extrema, and the spin–orbit shift", "SiGe is an ordered crystal, which stands for the alloy with equal parts"], "caution": "Some of these results are doubtful; see the notes after them.", "electron_barrier_eV": 0.8, "hole_barrier_eV": 0.24, "hse06_band_gap_eV": 1.03, "interface_energy_J_per_m2": 0.37, "interface_energy_with_no_reservoir_J_per_m2": 0.74, "values_are": "means over the cells", "cells_without_a_result": 0, "barrier_standard_error_eV": 0.08, "barrier_standard_error_is": "from the 0.14 eV by which such a contact's cells usually scatter", "chemical_potentials_against_the_elements_eV": {"Si": 0.01, "Ge": 0.01, "Ca": -1.36, "Au": -0.26}, "cells": [{"contact_face": "(110)", "contact_strains_percent": [0.6, 0.6], "area_angstrom2": 43.5, "formula": "Au19Ca5Ge27Si26", "electron_barrier_eV": 0.88, "hole_barrier_eV": 0.15, "interface_energy_J_per_m2": 0.39, "rough_electron_barriers_at_the_semiconductors_upper_and_lower_faces_from_the_field_in_its_middle_eV": [0.76, 1.0], "k_mesh": [6, 4, 1], "largest_force_eV_per_angstrom": 0.047, "relaxation_settled": true, "thickest_mixed_layer_angstrom": 0.8, "contact_atoms": 24, "contact_atoms_over_3.6_angstrom_from_the_semiconductors": 13, "structure_from_the_learned_potential": {"lattice_angstrom": [[0.0, 5.545, 0.0], [-7.841, 0.0, 0.0], [0.106, -2.471, 37.461]], "species": ["Au", "Au", "Ca", "Au", "Au", "Au", "Ca", "Ge", "Ge", "Si", "Ge", "Si", "Si", "Ge", "Si", "Ge", "Ge", "Si", "Si", "Si", "Ge", "Ge", "Si", "Si", "Ge", "Ge", "Si", "Si", "Ge", "Ge", "Si", "Si", "Ge", "Ge", "Si", "Si", "Ge", "Ge", "Si", "Si", "Ge", "Ge", "Si", "Si", "Ge", "Ge", "Si", "Ge", "Ge", "Si", "Ge", "Ge", "Si", "Si", "Si", "Ge", "Si", "Ge", "Au", "Ge", "Au", "Si", "Ca", "Au", "Au", "Au", "Ca", "Au", "Au", "Au", "Au", "Au", "Ca", "Au", "Au", "Au", "Au"], "cartesian_positions_angstrom": [[-2.759, 0.552, -15.213], [-7.346, 2.051, -15.241], [-4.602, 3.228, -14.836], [-7.701, 4.775, -14.708], [-5.764, 0.68, -13.246], [-2.13, 4.324, -13.162], [-1.063, 1.597, -12.768], [-4.287, 4.521, -11.926], [-7.557, 4.339, -11.923], [-5.82, 2.602, -11.776], [-1.968, 1.484, -9.963], [-0.009, 0.035, -9.816], [-3.9, 0.043, -9.787], [-5.87, 1.412, -9.69], [-1.954, 2.722, -7.91], [-0.017, 4.153, -7.867], [-3.893, 4.147, -7.859], [-5.88, 2.809, -7.788], [-3.905, -0.006, -5.893], [-0.011, -0.006, -5.896], [-5.878, 1.375, -5.869], [-1.956, 1.4, -5.894], [-1.96, 2.772, -3.921], [-5.881, 2.772, -3.921], [-3.921, 4.158, -3.921], [0.0, 4.158, -3.921], [0.0, 0.0, -1.96], [-3.921, 0.0, -1.96], [-1.96, 1.386, -1.96], [-5.881, 1.386, -1.96], [-5.881, 2.772, 0.0], [-1.96, 2.772, 0.0], [0.0, 4.158, 0.0], [-3.921, 4.158, 0.0], [-3.921, 0.0, 1.96], [0.0, 0.0, 1.96], [-5.881, 1.386, 1.96], [-1.96, 1.386, 1.96], [-1.96, 2.772, 3.921], [-5.881, 2.772, 3.921], [-3.921, 4.158, 3.921], [0.0, 4.158, 3.921], [0.001, -0.001, 5.889], [-3.928, -0.01, 5.896], [-1.964, 1.378, 5.868], [-5.88, 1.389, 5.887], [-1.961, 2.77, 7.815], [-7.846, 4.16, 7.86], [-3.926, 4.155, 7.877], [-5.892, 2.767, 7.859], [-1.95, 1.386, 9.761], [-5.902, 1.368, 9.815], [-3.929, 5.57, 9.838], [-7.85, 5.505, 9.864], [-1.987, 2.786, 11.699], [-3.941, 4.163, 11.778], [-5.873, 2.728, 11.784], [-7.835, 4.149, 11.867], [-2.571, 1.17, 13.288], [-5.556, 1.548, 13.892], [-7.534, -0.041, 13.989], [-4.19, 5.004, 14.096], [-0.698, 2.744, 14.744], [-5.418, 3.473, 15.548], [-2.172, 5.255, 15.549], [-7.547, 4.855, 16.902], [-4.575, 0.79, 17.091], [-7.331, 2.045, 17.302], [-2.528, 3.343, 17.429], [-1.628, 0.71, 18.32], [-5.47, 3.708, 18.415], [-6.426, 0.78, 19.764], [-0.538, 3.514, 19.844], [-3.549, 2.109, 19.77], [-3.537, 4.925, 19.892], [-5.465, 3.317, 21.27], [-1.647, 0.794, 21.379]]}, "structure_relaxed_in_r2scan": {"lattice_angstrom": [[0.0, 5.545, 0.0], [-7.841, 0.0, 0.0], [0.081, -2.443, 37.431]], "species": ["Au", "Au", "Ca", "Au", "Au", "Au", "Ca", "Ge", "Ge", "Si", "Ge", "Si", "Si", "Ge", "Si", "Ge", "Ge", "Si", "Si", "Si", "Ge", "Ge", "Si", "Si", "Ge", "Ge", "Si", "Si", "Ge", "Ge", "Si", "Si", "Ge", "Ge", "Si", "Si", "Ge", "Ge", "Si", "Si", "Ge", "Ge", "Si", "Si", "Ge", "Ge", "Si", "Ge", "Ge", "Si", "Ge", "Ge", "Si", "Si", "Si", "Ge", "Si", "Ge", "Au", "Ge", "Au", "Si", "Ca", "Au", "Au", "Au", "Ca", "Au", "Au", "Au", "Au", "Au", "Ca", "Au", "Au", "Au", "Au"], "cartesian_positions_angstrom": [[-2.802, 0.583, -15.188], [-7.332, 2.033, -15.241], [-4.618, 3.239, -14.828], [-7.718, 4.731, -14.722], [-5.834, 0.674, -13.272], [-2.144, 4.335, -13.186], [-1.05, 1.612, -12.798], [-4.33, 4.528, -11.926], [-7.542, 4.354, -11.877], [-5.829, 2.594, -11.766], [-1.959, 1.507, -9.974], [-0.007, 0.05, -9.783], [-3.883, 0.037, -9.794], [-5.858, 1.4, -9.687], [-1.95, 2.727, -7.908], [-0.017, 4.149, -7.858], [-3.887, 4.152, -7.861], [-5.873, 2.811, -7.788], [-3.902, -0.005, -5.893], [-0.008, -0.004, -5.892], [-5.875, 1.376, -5.868], [-1.956, 1.399, -5.896], [-1.96, 2.772, -3.921], [-5.881, 2.772, -3.921], [-3.921, 4.158, -3.921], [0.0, 4.158, -3.921], [0.0, 0.0, -1.96], [-3.921, 0.0, -1.96], [-1.96, 1.386, -1.96], [-5.881, 1.386, -1.96], [-5.881, 2.772, 0.0], [-1.96, 2.772, 0.0], [0.0, 4.158, 0.0], [-3.921, 4.158, 0.0], [-3.921, 0.0, 1.96], [0.0, 0.0, 1.96], [-5.881, 1.386, 1.96], [-1.96, 1.386, 1.96], [-1.96, 2.772, 3.921], [-5.881, 2.772, 3.921], [-3.921, 4.158, 3.921], [0.0, 4.158, 3.921], [0.001, 0.002, 5.888], [-3.926, -0.01, 5.896], [-1.965, 1.38, 5.869], [-5.88, 1.39, 5.886], [-1.957, 2.768, 7.817], [-7.846, 4.162, 7.858], [-3.923, 4.154, 7.876], [-5.893, 2.771, 7.851], [-1.955, 1.394, 9.77], [-5.904, 1.368, 9.799], [-3.931, 5.573, 9.826], [-7.857, 5.508, 9.862], [-2.004, 2.785, 11.712], [-3.936, 4.191, 11.786], [-5.844, 2.734, 11.758], [-7.83, 4.118, 11.851], [-2.526, 1.176, 13.331], [-5.542, 1.552, 13.858], [-7.548, -0.049, 13.921], [-4.219, 5.02, 14.111], [-0.649, 2.754, 14.782], [-5.472, 3.465, 15.554], [-2.162, 5.262, 15.571], [-7.54, 4.867, 16.898], [-4.553, 0.805, 17.08], [-7.302, 2.034, 17.334], [-2.488, 3.309, 17.434], [-1.606, 0.704, 18.336], [-5.471, 3.727, 18.398], [-6.338, 0.742, 19.754], [-0.569, 3.512, 19.843], [-3.556, 2.118, 19.762], [-3.543, 4.924, 19.862], [-5.519, 3.31, 21.206], [-1.688, 0.795, 21.367]]}}, {"contact_face": "(100)", "contact_strains_percent": [6.7, 0.6], "area_angstrom2": 65.2, "formula": "Au36Ca9Ge39Si40", "electron_barrier_eV": 0.79, "hole_barrier_eV": 0.24, "interface_energy_J_per_m2": 0.34, "rough_electron_barriers_at_the_semiconductors_upper_and_lower_faces_from_the_field_in_its_middle_eV": [0.69, 0.9], "k_mesh": [6, 2, 1], "largest_force_eV_per_angstrom": 0.07, "relaxation_settled": true, "thickest_mixed_layer_angstrom": 1.4, "contact_atoms": 45, "contact_atoms_over_3.6_angstrom_from_the_semiconductors": 25, "structure_from_the_learned_potential": {"lattice_angstrom": [[0.0, 5.545, 0.0], [-11.762, 0.0, 0.0], [1.927, -0.122, 40.073]], "species": ["Au", "Au", "Au", "Au", "Ca", "Ca", "Si", "Au", "Au", "Au", "Au", "Au", "Au", "Si", "Ge", "Si", "Si", "Ge", "Ge", "Ge", "Si", "Ge", "Ge", "Si", "Si", "Si", "Ge", "Si", "Si", "Ge", "Ge", "Si", "Si", "Si", "Ge", "Ge", "Ge", "Si", "Si", "Si", "Ge", "Ge", "Ge", "Si", "Si", "Si", "Ge", "Ge", "Ge", "Si", "Si", "Si", "Ge", "Ge", "Ge", "Si", "Si", "Si", "Ge", "Ge", "Ge", "Si", "Si", "Si", "Ge", "Ge", "Ge", "Si", "Si", "Si", "Ge", "Ge", "Ge", "Ge", "Ge", "Ge", "Si", "Si", "Si", "Si", "Ge", "Si", "Ge", "Si", "Ge", "Ge", "Si", "Ge", "Ge", "Si", "Si", "Au", "Ca", "Au", "Au", "Au", "Au", "Au", "Ca", "Ca", "Au", "Au", "Au", "Au", "Ca", "Ca", "Au", "Au", "Au", "Au", "Au", "Au", "Au", "Au", "Au", "Au", "Ca", "Ca", "Au", "Au", "Au", "Au", "Au", "Au"], "cartesian_positions_angstrom": [[-10.269, 0.698, -16.344], [-1.459, 0.671, -16.339], [-4.496, 0.792, -16.263], [-7.252, 0.797, -16.273], [-3.057, 3.548, -15.34], [-8.694, 3.551, -15.356], [-11.753, 2.165, -14.914], [0.009, 4.598, -14.383], [-5.875, 2.411, -14.302], [-9.848, 1.262, -13.631], [-1.891, 1.261, -13.63], [-4.399, 0.101, -13.58], [-7.348, 0.092, -13.591], [-5.871, 2.795, -11.901], [0.01, 4.143, -11.869], [-1.954, 2.751, -11.764], [-9.791, 2.748, -11.762], [-7.843, 4.139, -11.704], [-3.901, 4.143, -11.7], [-5.875, 1.383, -9.898], [-11.756, 5.551, -9.891], [-9.793, 1.387, -9.793], [-1.955, 1.389, -9.794], [-3.916, 5.552, -9.781], [-7.836, 5.55, -9.784], [-5.877, 2.755, -7.898], [-11.756, 4.174, -7.893], [-9.804, 2.775, -7.839], [-1.951, 2.775, -7.839], [-3.919, 4.153, -7.832], [-7.831, 4.153, -7.834], [0.002, -0.008, -5.9], [-7.836, -0.0, -5.879], [-3.922, 0.0, -5.878], [-1.954, 1.385, -5.88], [-9.801, 1.386, -5.88], [-5.877, 1.394, -5.902], [-9.802, 2.772, -3.921], [-5.881, 2.772, -3.921], [-1.96, 2.772, -3.921], [0.0, 4.158, -3.921], [-7.841, 4.158, -3.921], [-3.921, 4.158, -3.921], [-7.841, 0.0, -1.96], [-3.921, 0.0, -1.96], [0.0, 0.0, -1.96], [-9.802, 1.386, -1.96], [-5.881, 1.386, -1.96], [-1.96, 1.386, -1.96], [-5.881, 2.772, 0.0], [-1.96, 2.772, 0.0], [-9.802, 2.772, 0.0], [-7.841, 4.158, 0.0], [-3.921, 4.158, 0.0], [0.0, 4.158, 0.0], [-3.921, 0.0, 1.96], [0.0, 0.0, 1.96], [-7.841, 0.0, 1.96], [-5.881, 1.386, 1.96], [-1.96, 1.386, 1.96], [-9.802, 1.386, 1.96], [-1.96, 2.772, 3.921], [-9.802, 2.772, 3.921], [-5.881, 2.772, 3.921], [-3.921, 4.158, 3.921], [0.0, 4.158, 3.921], [-7.841, 4.158, 3.921], [-0.002, -0.0, 5.883], [-7.837, -0.003, 5.898], [-3.932, 0.004, 5.867], [-1.963, 1.385, 5.891], [-9.797, 1.384, 5.874], [-5.888, 1.397, 5.903], [-3.93, 4.147, 7.805], [-11.77, 4.158, 7.847], [-7.836, 4.164, 7.883], [-9.798, 2.775, 7.827], [-1.965, 2.779, 7.854], [-5.894, 2.751, 7.906], [-3.887, 5.563, 9.728], [-9.823, 1.354, 9.752], [-0.05, 5.564, 9.797], [-1.958, 1.447, 9.847], [-7.847, 5.494, 9.915], [-5.856, 1.368, 9.903], [-3.844, 4.239, 11.678], [-9.978, 2.755, 11.69], [-0.058, 4.286, 11.831], [-7.878, 4.011, 11.898], [-5.749, 2.812, 11.895], [-1.98, 2.752, 11.946], [-3.209, 0.687, 13.015], [-7.967, 1.109, 13.126], [-10.819, 1.089, 13.222], [-5.471, 1.79, 14.112], [-0.89, 4.9, 14.296], [-1.467, 2.264, 14.421], [-7.05, 4.164, 14.588], [-10.006, 3.648, 14.862], [-3.877, 4.096, 14.981], [-8.418, 0.654, 16.08], [-11.181, 0.935, 16.087], [-5.752, 0.586, 16.498], [-2.128, 0.588, 16.548], [-6.938, 3.357, 17.475], [-0.973, 3.435, 17.47], [-9.767, 2.148, 18.081], [-3.95, 1.99, 18.032], [-9.929, 4.899, 18.09], [-3.936, 4.741, 18.069], [-6.953, 0.55, 19.145], [-0.848, 0.641, 19.179], [-5.348, 3.379, 20.049], [-11.228, 3.451, 20.157], [-8.435, 3.486, 20.144], [-2.527, 3.346, 20.05], [-3.934, 0.618, 20.972], [-9.82, 0.69, 20.959], [-6.786, 4.764, 21.917], [-1.115, 4.758, 21.92], [-6.861, 1.974, 21.838], [-1.023, 1.971, 21.877], [-3.955, 3.403, 23.113], [-9.825, 3.437, 22.946]]}, "structure_relaxed_in_r2scan": {"lattice_angstrom": [[0.0, 5.545, 0.0], [-11.762, 0.0, 0.0], [1.921, -0.063, 40.026]], "species": ["Au", "Au", "Au", "Au", "Ca", "Ca", "Si", "Au", "Au", "Au", "Au", "Au", "Au", "Si", "Ge", "Si", "Si", "Ge", "Ge", "Ge", "Si", "Ge", "Ge", "Si", "Si", "Si", "Ge", "Si", "Si", "Ge", "Ge", "Si", "Si", "Si", "Ge", "Ge", "Ge", "Si", "Si", "Si", "Ge", "Ge", "Ge", "Si", "Si", "Si", "Ge", "Ge", "Ge", "Si", "Si", "Si", "Ge", "Ge", "Ge", "Si", "Si", "Si", "Ge", "Ge", "Ge", "Si", "Si", "Si", "Ge", "Ge", "Ge", "Si", "Si", "Si", "Ge", "Ge", "Ge", "Ge", "Ge", "Ge", "Si", "Si", "Si", "Si", "Ge", "Si", "Ge", "Si", "Ge", "Ge", "Si", "Ge", "Ge", "Si", "Si", "Au", "Ca", "Au", "Au", "Au", "Au", "Au", "Ca", "Ca", "Au", "Au", "Au", "Au", "Ca", "Ca", "Au", "Au", "Au", "Au", "Au", "Au", "Au", "Au", "Au", "Au", "Ca", "Ca", "Au", "Au", "Au", "Au", "Au", "Au"], "cartesian_positions_angstrom": [[-10.225, 0.712, -16.322], [-1.521, 0.67, -16.306], [-4.506, 0.757, -16.288], [-7.262, 0.793, -16.289], [-3.058, 3.515, -15.324], [-8.726, 3.513, -15.319], [-11.765, 2.123, -14.941], [0.0, 4.578, -14.338], [-5.884, 2.339, -14.268], [-9.889, 1.242, -13.587], [-1.872, 1.256, -13.587], [-4.381, 0.051, -13.603], [-7.379, 0.035, -13.621], [-5.868, 2.818, -11.899], [0.013, 4.17, -11.837], [-1.938, 2.766, -11.744], [-9.805, 2.762, -11.75], [-7.854, 4.144, -11.687], [-3.885, 4.151, -11.682], [-5.871, 1.396, -9.903], [-11.753, 5.565, -9.86], [-9.79, 1.407, -9.78], [-1.953, 1.409, -9.776], [-3.903, 5.568, -9.77], [-7.84, 5.567, -9.777], [-5.874, 2.77, -7.901], [-11.754, 4.176, -7.879], [-9.796, 2.79, -7.83], [-1.951, 2.791, -7.827], [-3.92, 4.164, -7.829], [-7.828, 4.164, -7.833], [0.005, 0.0, -5.894], [-7.832, 0.005, -5.876], [-3.922, 0.006, -5.874], [-1.955, 1.39, -5.878], [-9.798, 1.39, -5.879], [-5.877, 1.399, -5.905], [-9.802, 2.772, -3.921], [-5.881, 2.772, -3.921], [-1.96, 2.772, -3.921], [0.0, 4.158, -3.921], [-7.841, 4.158, -3.921], [-3.921, 4.158, -3.921], [-7.841, 0.0, -1.96], [-3.921, 0.0, -1.96], [0.0, 0.0, -1.96], [-9.802, 1.386, -1.96], [-5.881, 1.386, -1.96], [-1.96, 1.386, -1.96], [-5.881, 2.772, 0.0], [-1.96, 2.772, 0.0], [-9.802, 2.772, 0.0], [-7.841, 4.158, 0.0], [-3.921, 4.158, 0.0], [0.0, 4.158, 0.0], [-3.921, 0.0, 1.96], [0.0, 0.0, 1.96], [-7.841, 0.0, 1.96], [-5.881, 1.386, 1.96], [-1.96, 1.386, 1.96], [-9.802, 1.386, 1.96], [-1.96, 2.772, 3.921], [-9.802, 2.772, 3.921], [-5.881, 2.772, 3.921], [-3.921, 4.158, 3.921], [0.0, 4.158, 3.921], [-7.841, 4.158, 3.921], [0.0, -0.008, 5.892], [-7.84, -0.008, 5.902], [-3.932, -0.005, 5.874], [-1.962, 1.378, 5.892], [-9.8, 1.382, 5.873], [-5.89, 1.389, 5.898], [-3.932, 4.136, 7.816], [-11.769, 4.144, 7.857], [-7.84, 4.148, 7.88], [-9.797, 2.76, 7.833], [-1.964, 2.775, 7.849], [-5.895, 2.744, 7.895], [-3.883, 5.548, 9.736], [-9.817, 1.342, 9.766], [-0.04, 5.548, 9.807], [-1.954, 1.432, 9.842], [-7.845, 5.465, 9.915], [-5.857, 1.346, 9.886], [-3.84, 4.225, 11.7], [-9.978, 2.761, 11.69], [-0.046, 4.285, 11.868], [-7.856, 3.976, 11.92], [-5.726, 2.772, 11.864], [-1.969, 2.746, 11.924], [-3.176, 0.69, 12.998], [-7.957, 1.124, 13.084], [-10.815, 1.051, 13.18], [-5.492, 1.803, 14.126], [-0.918, 4.906, 14.357], [-1.405, 2.252, 14.398], [-7.064, 4.215, 14.578], [-10.01, 3.632, 14.905], [-3.876, 4.069, 15.023], [-8.439, 0.763, 16.022], [-11.19, 0.948, 16.094], [-5.79, 0.56, 16.497], [-2.125, 0.625, 16.56], [-6.949, 3.312, 17.453], [-0.967, 3.458, 17.424], [-9.783, 2.154, 18.087], [-3.976, 2.014, 17.986], [-9.894, 4.92, 18.049], [-3.943, 4.772, 18.06], [-6.848, 0.486, 19.172], [-0.827, 0.641, 19.185], [-5.324, 3.377, 20.039], [-11.229, 3.484, 20.113], [-8.457, 3.563, 20.12], [-2.539, 3.358, 20.013], [-3.932, 0.624, 20.924], [-9.831, 0.734, 20.921], [-6.779, 4.766, 21.89], [-1.109, 4.782, 21.853], [-6.909, 1.976, 21.731], [-1.019, 1.992, 21.803], [-3.988, 3.433, 23.13], [-9.811, 3.495, 22.963]]}}, {"contact_face": "(100)", "contact_strains_percent": [0.6, -5.2], "area_angstrom2": 87.0, "formula": "Au46Ca13Ge56Si54", "electron_barrier_eV": 0.72, "hole_barrier_eV": 0.32, "interface_energy_J_per_m2": 0.4, "rough_electron_barriers_at_the_semiconductors_upper_and_lower_faces_from_the_field_in_its_middle_eV": [0.65, 0.78], "k_mesh": [4, 2, 1], "largest_force_eV_per_angstrom": 0.07, "relaxation_settled": true, "thickest_mixed_layer_angstrom": 2.7, "contact_atoms": 59, "contact_atoms_over_3.6_angstrom_from_the_semiconductors": 32, "structure_from_the_learned_potential": {"lattice_angstrom": [[-7.841, 0.0, 0.0], [-3.921, -11.089, 0.0], [0.775, 4.489, 40.781]], "species": ["Au", "Au", "Au", "Au", "Au", "Au", "Au", "Au", "Au", "Au", "Au", "Ge", "Au", "Au", "Au", "Ca", "Au", "Ca", "Ca", "Si", "Ge", "Ge", "Si", "Si", "Ge", "Au", "Ge", "Ge", "Si", "Si", "Si", "Ge", "Si", "Ge", "Si", "Ge", "Si", "Si", "Ge", "Si", "Ge", "Ge", "Si", "Si", "Si", "Si", "Ge", "Ge", "Ge", "Ge", "Si", "Si", "Si", "Si", "Ge", "Ge", "Ge", "Ge", "Si", "Si", "Si", "Si", "Ge", "Ge", "Ge", "Ge", "Si", "Si", "Si", "Si", "Ge", "Ge", "Ge", "Ge", "Si", "Si", "Si", "Si", "Ge", "Ge", "Ge", "Ge", "Si", "Si", "Si", "Si", "Ge", "Ge", "Ge", "Ge", "Si", "Si", "Si", "Si", "Ge", "Ge", "Ge", "Ge", "Ge", "Si", "Ge", "Ge", "Si", "Ge", "Si", "Si", "Si", "Ge", "Ge", "Si", "Ge", "Si", "Si", "Ge", "Ge", "Si", "Ge", "Si", "Ge", "Si", "Ge", "Si", "Ge", "Au", "Si", "Ge", "Ge", "Si", "Si", "Ca", "Ca", "Ca", "Au", "Ca", "Au", "Ge", "Au", "Au", "Au", "Au", "Au", "Au", "Au", "Au", "Au", "Au", "Au", "Au", "Ca", "Ca", "Ca", "Au", "Au", "Au", "Au", "Au", "Au", "Au", "Au", "Au", "Au", "Au", "Au", "Au", "Au", "Au", "Ca", "Ca", "Ca"], "cartesian_positions_angstrom": [[-6.562, -0.232, -16.465], [-4.625, -2.205, -16.362], [-4.68, -9.681, -16.002], [-8.396, -5.821, -16.144], [-2.476, -3.807, -16.04], [-6.515, -7.682, -15.895], [-7.546, -3.095, -15.769], [-7.515, -10.457, -15.711], [-3.256, -6.506, -15.465], [-0.388, -0.809, -14.261], [-8.514, -8.253, -14.08], [-3.288, -8.604, -14.053], [-3.052, -1.665, -14.132], [-5.442, -3.559, -14.033], [-5.319, -6.902, -13.488], [-5.583, -0.087, -13.559], [-2.88, -4.557, -13.37], [-7.848, -5.092, -13.228], [-6.011, -9.881, -13.001], [-9.551, -8.128, -11.827], [-3.49, -6.469, -11.84], [-7.922, -1.545, -11.848], [-5.842, -2.83, -11.77], [-2.016, -3.015, -11.681], [-3.825, -1.487, -11.605], [-7.224, -7.446, -11.448], [-5.984, -9.468, -9.973], [-9.85, -9.704, -9.946], [-4.056, -11.019, -9.977], [-7.82, -11.014, -9.792], [-7.743, -5.694, -9.835], [-5.864, -4.187, -9.774], [-3.88, -5.524, -9.687], [-1.849, -4.264, -9.661], [-9.795, -8.349, -7.908], [-7.847, -1.297, -7.926], [-5.888, -8.362, -7.851], [-5.896, -2.724, -7.871], [-3.905, -1.376, -7.86], [-1.918, -2.745, -7.822], [-3.927, -6.984, -7.81], [-7.822, -6.96, -7.814], [-7.846, -5.545, -5.879], [-3.925, -5.538, -5.886], [-3.916, -0.008, -5.884], [0.012, 0.001, -5.898], [-9.791, -9.702, -5.904], [-5.872, -9.72, -5.876], [-5.891, -4.138, -5.904], [-1.955, -4.149, -5.874], [-5.881, -2.772, -3.921], [-1.96, -2.772, -3.921], [-5.881, -8.317, -3.921], [-9.802, -8.317, -3.921], [-7.841, -6.931, -3.921], [-3.921, -6.931, -3.921], [-3.921, -1.386, -3.921], [-7.841, -1.386, -3.921], [-3.921, 0.0, -1.96], [0.0, 0.0, -1.96], [-3.921, -5.545, -1.96], [-7.841, -5.545, -1.96], [-5.881, -4.158, -1.96], [-1.96, -4.158, -1.96], [-5.881, -9.703, -1.96], [-9.802, -9.703, -1.96], [-5.881, -8.317, 0.0], [-9.802, -8.317, 0.0], [-1.96, -2.772, 0.0], [-5.881, -2.772, 0.0], [-3.921, -1.386, 0.0], [-7.841, -1.386, 0.0], [-3.921, -6.931, 0.0], [-7.841, -6.931, 0.0], [-3.921, -5.545, 1.96], [-7.841, -5.545, 1.96], [0.0, 0.0, 1.96], [-3.921, 0.0, 1.96], [-5.881, -9.703, 1.96], [-9.802, -9.703, 1.96], [-1.96, -4.158, 1.96], [-5.881, -4.158, 1.96], [-1.96, -2.772, 3.921], [-5.881, -2.772, 3.921], [-9.802, -8.317, 3.921], [-5.881, -8.317, 3.921], [-3.921, -6.931, 3.921], [-7.841, -6.931, 3.921], [-7.841, -1.386, 3.921], [-3.921, -1.386, 3.921], [-0.003, 0.006, 5.886], [-3.921, -0.006, 5.888], [-7.842, -5.559, 5.908], [-3.931, -5.541, 5.872], [-1.959, -4.168, 5.874], [-5.888, -4.149, 5.896], [-9.798, -9.707, 5.872], [-5.888, -9.703, 5.893], [-3.938, -6.96, 7.803], [-1.946, -2.76, 7.812], [-7.847, -1.368, 7.858], [-3.905, -1.374, 7.866], [-9.816, -8.34, 7.837], [-7.852, -6.94, 7.896], [-5.883, -2.755, 7.863], [-5.9, -8.336, 7.877], [-3.909, -5.52, 9.705], [-1.942, -4.172, 9.735], [-9.853, -9.767, 9.77], [-3.921, 0.018, 9.842], [-5.875, -4.144, 9.826], [-7.827, -5.561, 9.888], [-0.073, -0.05, 9.875], [-5.872, -9.642, 9.909], [-3.734, -6.777, 11.698], [-9.771, -8.402, 11.711], [-3.958, -1.424, 11.773], [-2.118, -2.956, 11.786], [-7.93, -1.517, 11.824], [-5.746, -8.165, 11.881], [-7.837, -6.984, 11.868], [-5.934, -2.85, 11.862], [-2.895, -4.836, 13.315], [-6.67, -4.315, 13.61], [-7.664, -10.997, 13.656], [-9.761, -9.732, 13.715], [-5.677, -9.635, 13.792], [-7.764, -0.108, 13.799], [-8.529, -5.877, 13.947], [-3.555, -7.395, 14.752], [-1.343, -3.053, 15.018], [-5.27, -2.163, 15.2], [-2.945, -0.599, 15.841], [-8.094, -8.859, 15.977], [-7.73, -0.822, 16.125], [-6.518, -4.768, 16.143], [-5.172, -9.228, 16.325], [-9.022, -6.145, 16.335], [-3.854, -4.681, 16.181], [-10.553, -9.823, 17.714], [-3.549, -7.221, 17.767], [-6.331, -6.759, 17.527], [-2.808, -2.478, 17.806], [-7.891, -3.376, 17.828], [-7.86, -10.843, 18.29], [-5.979, -1.518, 18.221], [-2.058, -5.161, 18.702], [-6.002, -9.092, 18.955], [-4.909, -4.201, 19.22], [-0.907, -0.627, 19.517], [-8.675, -7.804, 19.545], [-9.774, -10.718, 20.382], [-5.676, -6.767, 20.412], [-1.911, -3.225, 20.616], [-4.048, -1.585, 20.512], [-3.695, -8.575, 20.369], [-7.644, -4.844, 20.367], [-6.808, -2.249, 21.484], [-6.745, -9.654, 21.63], [-2.872, -5.929, 21.445], [-1.949, -1.192, 22.535], [-9.586, -8.769, 22.319], [-5.764, -4.866, 22.479], [-3.83, -10.585, 22.408], [-7.695, -6.821, 22.376], [-3.722, -3.215, 22.821], [-8.653, -4.041, 23.494], [-4.824, -0.486, 23.498], [-4.795, -7.778, 23.313]]}, "structure_relaxed_in_r2scan": {"lattice_angstrom": [[-7.841, 0.0, 0.0], [-3.921, -11.089, 0.0], [0.799, 4.464, 40.746]], "species": ["Au", "Au", "Au", "Au", "Au", "Au", "Au", "Au", "Au", "Au", "Au", "Ge", "Au", "Au", "Au", "Ca", "Au", "Ca", "Ca", "Si", "Ge", "Ge", "Si", "Si", "Ge", "Au", "Ge", "Ge", "Si", "Si", "Si", "Ge", "Si", "Ge", "Si", "Ge", "Si", "Si", "Ge", "Si", "Ge", "Ge", "Si", "Si", "Si", "Si", "Ge", "Ge", "Ge", "Ge", "Si", "Si", "Si", "Si", "Ge", "Ge", "Ge", "Ge", "Si", "Si", "Si", "Si", "Ge", "Ge", "Ge", "Ge", "Si", "Si", "Si", "Si", "Ge", "Ge", "Ge", "Ge", "Si", "Si", "Si", "Si", "Ge", "Ge", "Ge", "Ge", "Si", "Si", "Si", "Si", "Ge", "Ge", "Ge", "Ge", "Si", "Si", "Si", "Si", "Ge", "Ge", "Ge", "Ge", "Ge", "Si", "Ge", "Ge", "Si", "Ge", "Si", "Si", "Si", "Ge", "Ge", "Si", "Ge", "Si", "Si", "Ge", "Ge", "Si", "Ge", "Si", "Ge", "Si", "Ge", "Si", "Ge", "Au", "Si", "Ge", "Ge", "Si", "Si", "Ca", "Ca", "Ca", "Au", "Ca", "Au", "Ge", "Au", "Au", "Au", "Au", "Au", "Au", "Au", "Au", "Au", "Au", "Au", "Au", "Ca", "Ca", "Ca", "Au", "Au", "Au", "Au", "Au", "Au", "Au", "Au", "Au", "Au", "Au", "Au", "Au", "Au", "Au", "Ca", "Ca", "Ca"], "cartesian_positions_angstrom": [[-6.588, -0.208, -16.454], [-4.631, -2.178, -16.379], [-4.789, -9.722, -15.992], [-8.399, -5.775, -16.204], [-2.46, -3.775, -16.004], [-6.572, -7.69, -15.851], [-7.546, -3.058, -15.793], [-7.614, -10.448, -15.698], [-3.272, -6.424, -15.476], [-0.372, -0.816, -14.255], [-8.533, -8.298, -14.013], [-3.3, -8.592, -14.208], [-3.054, -1.678, -14.14], [-5.43, -3.49, -14.045], [-5.314, -6.902, -13.482], [-5.602, -0.062, -13.487], [-2.857, -4.552, -13.331], [-7.834, -5.089, -13.313], [-5.976, -9.87, -13.004], [-9.553, -8.099, -11.767], [-3.501, -6.474, -11.828], [-7.926, -1.552, -11.846], [-5.822, -2.824, -11.773], [-1.991, -3.032, -11.647], [-3.781, -1.487, -11.635], [-7.246, -7.382, -11.477], [-5.976, -9.457, -9.982], [-9.839, -9.711, -9.93], [-4.052, -11.025, -9.956], [-7.795, -11.02, -9.79], [-7.711, -5.698, -9.801], [-5.854, -4.174, -9.771], [-3.882, -5.526, -9.677], [-1.834, -4.298, -9.657], [-9.79, -8.35, -7.89], [-7.847, -1.31, -7.921], [-5.876, -8.373, -7.842], [-5.891, -2.725, -7.862], [-3.9, -1.388, -7.867], [-1.912, -2.764, -7.825], [-3.924, -6.99, -7.806], [-7.814, -6.973, -7.798], [-7.844, -5.547, -5.874], [-3.921, -5.542, -5.886], [-3.912, -0.014, -5.886], [0.012, -0.004, -5.895], [-9.79, -9.71, -5.9], [-5.871, -9.726, -5.874], [-5.889, -4.143, -5.9], [-1.956, -4.153, -5.872], [-5.881, -2.772, -3.921], [-1.96, -2.772, -3.921], [-5.881, -8.317, -3.921], [-9.802, -8.317, -3.921], [-7.841, -6.931, -3.921], [-3.921, -6.931, -3.921], [-3.921, -1.386, -3.921], [-7.841, -1.386, -3.921], [-3.921, 0.0, -1.96], [0.0, 0.0, -1.96], [-3.921, -5.545, -1.96], [-7.841, -5.545, -1.96], [-5.881, -4.158, -1.96], [-1.96, -4.158, -1.96], [-5.881, -9.703, -1.96], [-9.802, -9.703, -1.96], [-5.881, -8.317, 0.0], [-9.802, -8.317, 0.0], [-1.96, -2.772, 0.0], [-5.881, -2.772, 0.0], [-3.921, -1.386, 0.0], [-7.841, -1.386, 0.0], [-3.921, -6.931, 0.0], [-7.841, -6.931, 0.0], [-3.921, -5.545, 1.96], [-7.841, -5.545, 1.96], [0.0, 0.0, 1.96], [-3.921, 0.0, 1.96], [-5.881, -9.703, 1.96], [-9.802, -9.703, 1.96], [-1.96, -4.158, 1.96], [-5.881, -4.158, 1.96], [-1.96, -2.772, 3.921], [-5.881, -2.772, 3.921], [-9.802, -8.317, 3.921], [-5.881, -8.317, 3.921], [-3.921, -6.931, 3.921], [-7.841, -6.931, 3.921], [-7.841, -1.386, 3.921], [-3.921, -1.386, 3.921], [0.002, 0.002, 5.887], [-3.921, -0.008, 5.888], [-7.841, -5.559, 5.906], [-3.93, -5.543, 5.869], [-1.96, -4.17, 5.871], [-5.888, -4.149, 5.897], [-9.797, -9.708, 5.87], [-5.886, -9.708, 5.891], [-3.931, -6.963, 7.799], [-1.946, -2.765, 7.809], [-7.848, -1.375, 7.856], [-3.902, -1.374, 7.868], [-9.813, -8.348, 7.837], [-7.849, -6.946, 7.891], [-5.878, -2.761, 7.87], [-5.892, -8.335, 7.869], [-3.894, -5.53, 9.698], [-1.941, -4.17, 9.737], [-9.854, -9.774, 9.772], [-3.914, 0.017, 9.845], [-5.867, -4.162, 9.829], [-7.829, -5.566, 9.877], [-0.074, -0.059, 9.871], [-5.864, -9.644, 9.9], [-3.731, -6.782, 11.703], [-9.769, -8.427, 11.716], [-3.952, -1.422, 11.779], [-2.112, -2.956, 11.785], [-7.924, -1.525, 11.832], [-5.743, -8.16, 11.865], [-7.843, -6.989, 11.86], [-5.921, -2.855, 11.858], [-2.902, -4.819, 13.325], [-6.669, -4.339, 13.583], [-7.658, -10.989, 13.657], [-9.768, -9.736, 13.744], [-5.678, -9.622, 13.793], [-7.77, -0.108, 13.797], [-8.529, -5.884, 13.937], [-3.568, -7.376, 14.733], [-1.326, -3.059, 15.033], [-5.286, -2.175, 15.166], [-2.957, -0.622, 15.845], [-8.111, -8.878, 16.007], [-7.726, -0.816, 16.116], [-6.526, -4.753, 16.159], [-5.171, -9.232, 16.305], [-9.061, -6.166, 16.297], [-3.861, -4.663, 16.222], [-10.581, -9.839, 17.749], [-3.498, -7.228, 17.755], [-6.294, -6.754, 17.511], [-2.828, -2.46, 17.845], [-7.89, -3.332, 17.848], [-7.846, -10.829, 18.324], [-5.958, -1.493, 18.197], [-2.026, -5.118, 18.648], [-5.983, -9.068, 18.942], [-4.906, -4.215, 19.221], [-0.908, -0.638, 19.493], [-8.663, -7.777, 19.532], [-9.798, -10.731, 20.373], [-5.699, -6.757, 20.392], [-1.958, -3.255, 20.652], [-4.088, -1.62, 20.524], [-3.678, -8.526, 20.374], [-7.647, -4.808, 20.37], [-6.822, -2.24, 21.5], [-6.762, -9.642, 21.601], [-2.873, -5.928, 21.44], [-1.968, -1.162, 22.506], [-9.561, -8.77, 22.288], [-5.747, -4.847, 22.451], [-3.854, -10.551, 22.361], [-7.688, -6.799, 22.366], [-3.706, -3.206, 22.895], [-8.631, -4.02, 23.483], [-4.819, -0.481, 23.467], [-4.803, -7.778, 23.292]]}}], "notes_on_the_results": {"notes": ["at hole barriers under 0.13 eV the Fermi level is inside r²SCAN's own valence band, whose holes may hold the barrier up", "in 1 of its 3 cells the two crystals have mixed, so the interface isn't abrupt: the barrier there is that of the mixed layer found, and not of the contact's own crystal and face, and the interface energy includes the heat of that reaction, as far as this thin cell and short search let it go", "the search could add or remove atoms at the chemical potentials given, as if from a reservoir, and the interface energy includes what that gained; had the two crystals been their only source, with pure elements left over, the same cells would give 0.74 J/m², or less if those elements reacted in turn"]}, "run_times": ["structure search with the learned potential PET-MAD, 3 runs (77 to 169 atoms): 513 to 626 s each on 16 vCPUs (AMD EPYC, Intel Xeon).", "r²SCAN relaxation in our DFT code, 3 runs (77 to 169 atoms): 87 to 188 s each on 16 vCPUs (AMD EPYC, Intel Xeon).", "r²SCAN single point in our DFT code (77 atoms): 179 s on 16 vCPUs (AMD EPYC).", "r²SCAN single point in our DFT code, 2 runs (124 to 169 atoms): 119 to 357 s each on 16 vCPUs (AMD EPYC, Intel Xeon)."]}